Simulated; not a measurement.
{"formula": "BaSrF4", "space_group": "P4/mmm", "property": "band gap under pressure", "method": {"name": "r²SCAN, from cells of slightly less and more volume with the shape and atoms relaxed, at 0 K", "program": "dft", "known_error": "In our tests of r²SCAN on nine mostly stiff crystals without moments, the gap's dE/d ln V was on average 1.0 eV from the measured one and its dE/dP 7 meV per GPa, though a soft crystal's error per GPa can be many times that."}, "notes": ["The remaining notes are on the crystal's structure and ground state.", "The gap of a halide in r²SCAN is typically 25 to 35% too narrow, by our tests."], "values": {"gap_slope_with_pressure_meV_per_GPa": 43.7, "gap_slope_with_log_volume_eV": -2.92, "least_direct_gap_slope_with_log_volume_eV": -3.79, "hydrostatic_bulk_modulus_GPa": 66.8}, "structure": {"cell": {"a": 4.224, "c": 6.039}, "sites": [["Ba", "1a", 0, 0, 0], ["Sr", "1d", 0.5, 0.5, 0.5], ["F", "4i", 0, 0.5, 0.2649]], "relaxed_in": "r²SCAN", "starting_structure": "a calculated one from the Open Quantum Materials Database"}, "ground_state": {"method": "r²SCAN", "program": "dft", "energy_above_hull_meV_per_atom": 17, "band_gap_eV": 7.14, "magnetic_order": "none"}, "notes_on_the_results": {"notes": ["With 2% less and more volume (steps of 0.02 in ln V), and the shape and atoms relaxed, the pressure changes by +1.40 and −1.27 GPa, which is a bulk modulus of 66.8 GPa. Each 1% of volume changes a by 0.35% and c by 0.30%.", "The r²SCAN gap changes by +57 meV when squeezed and by −60 meV when stretched, so dE/d ln V is −2.92 eV and dE/dP is 43.7 meV per GPa.", "The least direct gap changes by +75 meV when squeezed and by −76 meV when stretched, so its dE/d ln V is −3.79 eV and its dE/dP is 56.7 meV per GPa."]}, "run_times": {"this_property": ["r²SCAN relaxation in a fixed cell, 5 runs (6 atoms, 384 k-points): from 12 s (1 step) to 36 s (2 steps) on 4 vCPUs (Intel Xeon), summing to 1.8 min.", "r²SCAN single point with band energies, 3 runs (6 atoms, 96 k-points): from 12 s (bands at 44 k-points) to 14 s (bands at 65 k-points) on 4 vCPUs (Intel Xeon), summing to 40 s.", "Together these used 9.9 vCPU-minutes."]}}